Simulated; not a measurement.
{"formula": "Hg4CdS5", "space_group": "P3m1", "property": "Seebeck coefficient against doping and temperature", "of": {"carriers": "holes"}, "method": {"name": "Boltzmann equation at a constant relaxation time, on r²SCAN's bands with spin–orbit coupling and without rVV10", "program": "The DFT code and BoltzTraP2 26.3.1", "known_error": "In our tests on six undoped semimetals at 300 K, it had the wrong sign in four, and missed the measured coefficients by 9 to 177 μV/K. In later tests with the DFT code on ScAs and WSi₂, whose bands overlap by over 1 eV, it had the right signs, and missed their small coefficients by up to 7 μV/K. In our tests on 18 doped crystals with gaps under 1 eV in r²SCAN, it missed 76 measured coefficients by 24 μV/K in the median, and nine in ten by under 100. Our checks add no k-points between the lines that a note describes, so a value can occasionally be off by several times what they show, above all where many bands cross near an edge, as in a supercell."}, "notes": ["The undoped values hang on the gap, and the coefficient above all on the assumption that electrons and holes have the same relaxation time.", "Each mass is that of one parabolic band with as many holes and the same conductivity or Seebeck coefficient. Those are of the holes alone, and count the undoped crystal's own among them.", "While one sign of carrier conducts, the coefficient depends on how the relaxation time changes with energy, and not on its length. The second set of values has scattering in proportion to the density of states, which in doped crystals missed measurements by more, nearly always falling short, and sometimes had the wrong sign.", "Doping only moves the Fermi level in the static crystal's bands, which is crude at 10²¹ per cm³. Phonon drag and polarons are left out, and whether the crystal can be so doped or so heated isn't calculated."], "caution": "Some of these results are doubtful; see the notes after them.", "values": {"net_doping_per_cm3": [1e+18, 1e+19, 1e+20, 1e+21], "seebeck_coefficient_microvolt_per_K": {"300 K": [-80, 227, 134, 50], "600 K": [-104, 19, 208, 95], "900 K": [-88, -50, 216, 132]}, "seebeck_coefficient_with_scattering_by_density_of_states_microvolt_per_K": {"300 K": [-138, -238, 25, 24], "600 K": [-59, -112, -194, 37], "900 K": [-42, -63, -159, -3]}, "seebeck_coefficient_by_axis_microvolt_per_K": {"a": {"300 K": [-49, 236, 133, 50], "600 K": [-94, 57, 210, 94], "900 K": [-84, -34, 227, 131]}, "c": {"300 K": [-211, null, null, null], "600 K": [-140, null, null, null], "900 K": [-104, null, null, null]}}, "conductivity_over_relaxation_time_1e18_per_ohm_m_s": {"300 K": [0.13, 0.23, 1.9, 17], "600 K": [0.81, 0.54, 1.9, 17], "900 K": [1.7, 1.4, 2.0, 17]}, "conductivity_over_relaxation_time_by_axis_1e18_per_ohm_m_s": {"a": {"300 K": [0.16, 0.34, 2.8, 24], "600 K": [0.93, 0.68, 2.7, 24], "900 K": [2.1, 1.7, 2.9, 24]}, "c": {"300 K": [0.074, null, null, null], "600 K": [0.57, 0.27, null, null], "900 K": [1.1, 0.8, null, null]}}, "undoped_seebeck_coefficient_microvolt_per_K": {"300 K": -135, "600 K": -109, "900 K": -90}, "undoped_seebeck_coefficient_with_scattering_by_density_of_states_microvolt_per_K": {"300 K": -83, "600 K": -51, "900 K": -40}, "undoped_seebeck_coefficient_by_axis_microvolt_per_K": {"a": {"300 K": -125, "600 K": -102, "900 K": -87}, "c": {"300 K": -167, "600 K": -132, "900 K": -101}}, "undoped_conductivity_over_relaxation_time_1e18_per_ohm_m_s": {"300 K": 0.23, "600 K": 0.9, "900 K": 1.8}, "undoped_conductivity_over_relaxation_time_by_axis_1e18_per_ohm_m_s": {"a": {"300 K": 0.26, "600 K": 1.0, "900 K": 2.1}, "c": {"300 K": 0.16, "600 K": 0.64, "900 K": 1.1}}, "undoped_carriers_of_each_sign_per_cm3": {"300 K": 3.6e+17, "600 K": 2.5e+18, "900 K": 7.1e+18}, "fermi_level_below_the_valence_band_top_eV": {"300 K": [-0.07, -0.01, 0.08, 0.29], "600 K": [-0.16, -0.09, 0.04, 0.27], "900 K": [-0.23, -0.18, -0.01, 0.25]}, "conductivity_mass_in_electron_masses": {"300 K": [1.2, 1.3, 1.5, 1.7], "600 K": [1.5, 1.5, 1.5, 1.7], "900 K": [1.6, 1.6, 1.6, 1.7]}, "seebeck_mass_in_electron_masses": {"300 K": [0.71, 0.78, 1.1, 1.7], "600 K": [1.1, 1.1, 1.2, 1.7], "900 K": [1.3, 1.3, 1.4, 1.7]}, "highest_power_factor_over_relaxation_time_1e10_W_per_m_K2_s": {"300 K": 4.2, "600 K": 15, "900 K": 29}, "doping_at_that_power_factor_per_cm3": {"300 K": 1e+21, "600 K": 1e+21, "900 K": 1e+21}, "seebeck_coefficient_at_that_power_factor_microvolt_per_K": {"300 K": 50, "600 K": 95, "900 K": 132}, "with_a_coefficient_of_at_least_100_microvolt_per_K": {"highest_power_factor_over_relaxation_time_1e10_W_per_m_K2_s": {"300 K": 3.6, "600 K": 15}, "doping_at_that_power_factor_per_cm3": {"300 K": 2e+20, "600 K": 9e+20}, "seebeck_coefficient_at_that_power_factor_microvolt_per_K": {"300 K": 108, "600 K": 100}}, "gap_of_these_bands_eV": 0.06}, "structure": {"cell": {"a": 4.165, "c": 33.946}, "sites": [["Hg", "1a", 0, 0, 0], ["Hg", "1a", 0, 0, 0.1988], ["Hg", "1a", 0, 0, 0.3979], ["Hg", "1a", 0, 0, 0.5987], ["Hg", "1a", 0, 0, 0.7994], ["Hg", "1b", "1/3", "2/3", 0.4984], ["Hg", "1b", "1/3", "2/3", 0.6991], ["Hg", "1b", "1/3", "2/3", 0.8998], ["Cd", "1b", "1/3", "2/3", 0.1], ["Cd", "1b", "1/3", "2/3", 0.2989], ["S", "1a", 0, 0, 0.1235], ["S", "1a", 0, 0, 0.3225], ["S", "1a", 0, 0, 0.5233], ["S", "1a", 0, 0, 0.724], ["S", "1a", 0, 0, 0.9247], ["S", "1b", "1/3", "2/3", 0.025], ["S", "1b", "1/3", "2/3", 0.224], ["S", "1b", "1/3", "2/3", 0.423], ["S", "1b", "1/3", "2/3", 0.6237], ["S", "1b", "1/3", "2/3", 0.8244]], "relaxed_in": "r²SCAN+rVV10", "starting_structure": "a calculated one from the Alexandria database"}, "ground_state": {"method": "r²SCAN+rVV10", "program": "dft", "energy_above_hull_meV_per_atom": 36, "magnetic_order": "none"}, "notes_on_the_results": {"notes": ["The undoped crystal's own electrons and holes change the coefficient by 10 μV/K or more up to 10¹⁹ per cm³ at 300 K, up to 10²⁰ at 600 K and up to 10²⁰ at 900 K, and the second set's often at heavier doping and lower temperature too. Those values, of which some even have their sign reversed, hang on the gap, and on giving electrons and holes the same relaxation time. r²SCAN usually makes a gap too narrow.", "The bands have a gap of 0.06 eV, against a gap of 0.11 eV without spin–orbit coupling. A narrow gap or an overlap can change much with the method, and these results with it.", "The sums count the calculated bands' states within 1.2 eV of the band edges, with BoltzTraP2's limit on the Fermi function's argument (fd._FD_XMAX) set to 60. For the second set, our script finds the mean squared velocity at each energy in bins of 0.005 meV, on up to eight randomly shifted k-meshes.", "BoltzTraP2 interpolated the bands from 222 k-points that symmetry leaves distinct, and misses further points near the edges by about 3 meV. The crystal's lattice planes lie up to 33.9 Å apart, so each k-point near a band edge was put on a line of 16 across the zone, at right angles to those planes. As a check, the sums were repeated with lines of half as many, and with a Fourier series that is smoother from one line to the next, and on a coarser mesh of the interpolated bands, each time with other random shifts. That changes the given tables of Seebeck coefficients and conductivities by 3% or less, with a coefficient's size taken as at least 86 μV/K and at most 500. Any that it changes by over 5%, or doesn't give, is null, as is an axis's coefficient wherever its conductivity is. So is any mass or power factor that rests on one, or itself changes by over 10%, or whose best doping isn't settled.", "The values without an axis are for grains of all orientations side by side. It can conduct under 5% as well along c as it does at best, so the coefficient there is of little use, and a few carriers of the other sign can set it.", "The highest power factor is sought among the dopings of 10¹⁷ to 10²¹ per cm³ that give the coefficient the carriers' own sign, and leave the Fermi level within 0.5 eV of the gap. At 300, 600 and 900 K it is still rising at one of those limits. At 300 and 600 K its coefficient is under 100 μV/K in size, so the carriers' own conduction of heat would leave a poor thermoelectric.", "The remaining notes are on the crystal's structure and ground state.", "In r²SCAN+rVV10, a gap as narrow as this crystal's is often half the real one, or less."]}, "run_times": {"this_property": ["r²SCAN single point (20 atoms, 36 k-points): 12 s on 4 vCPUs (Intel Xeon 6975P-C).", "r²SCAN single point (20 atoms, 144 k-points): 16 s on 16 vCPUs (Intel Xeon).", "r²SCAN single point with band energies (20 atoms, 64 k-points, bands at 52 k-points): 25 s on 16 vCPUs (AMD EPYC).", "r²SCAN single point with band energies (20 atoms, 64 k-points, bands at 4 k-points): 30 s on 4 vCPUs (AMD EPYC).", "r²SCAN+SOC single point with band energies, 4 runs (20 atoms, 49 k-points): from 21 s (bands at 5 k-points) to 59 s (bands at 30 k-points) on 16 vCPUs (AMD EPYC), summing to 2.5 min.", "r²SCAN+SOC single point with band energies, 2 runs (20 atoms, 49 k-points, bands at 93 k-points): 2.5 to 4.7 min each on 16 vCPUs (Intel Xeon).", "BoltzTraP2, band interpolation and Boltzmann transport, 4 runs (20 atoms, 48 bands): from 64 s (118 irreducible k-points) to 3.9 min (222 irreducible k-points) on 4 vCPUs (AMD EPYC), summing to 11 min.", "Together these used 3.5 vCPU-hours."]}}